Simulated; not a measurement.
{"formula": "LiCoF4", "space_group": "P2_1/c", "property": "surface energy and band edges", "of": {"face": "(1 1 -1)", "termination": "F, with LiCoF2 at 1.28 Å beneath it as cut"}, "method": {"name": "r²SCAN+U (U = 2.3 eV on Co) on a slab", "program": "dft", "known_error": "Magnets with a gap are untested, and on ten faces of other crystals ionisation energies were on average 0.8 eV too low in r²SCAN and 0.4 eV off in HSE06, and up to 1.7 and 1.1 too low. No slab in those tests had a U."}, "notes": ["The slab was started in the crystal's magnetic order, and no other was tried at the face.", "The band edges are the crystal's own, and leave out the face's states in the gap.", "The moments are sizes, for each element's outermost atoms, however deep those lie. Each is within a sphere whose radius is about 0.4 of its atom's shortest bond, so a change in that bond at the face changes the value by that alone.", "The cut breaks 5.1 Co–F (1.97 Å) and 5.1 Li–F (2.04 Å) bonds per nm², for the two new faces together.", "In the slab's middle, the orbitals that have a U started from the crystal's own filling. Near its faces they went on from a thinner slab's, which had started from that too. The free atoms were slightly shaken. The outer ions' other fillings weren't searched, and one may lie lower.", "The slab is bare and stoichiometric. A learned potential (PET-OMat) chose its cut and starting positions, from which r²SCAN+U relaxed it, with its middle held. A reconstruction may have been missed.", "The remaining notes are on the crystal's structure and ground state.", "In our tests on five chlorides and bromides, the gap in r²SCAN with a U was up to 1.5 eV too narrow. We have tested no fluoride, whose gap may be several eV too narrow.", "r²SCAN+U can choose the wrong magnetic order, or give one to a crystal that really has none."], "structure": {"cell": {"a": 5.431, "b": 4.653, "c": 5.567, "beta": 114.67}, "sites": [["Li", "2a", 0, 0, 0], ["Co", "2d", 0.5, 0, 0.5], ["F", "4e", 0.1739, 0.1853, 0.3678], ["F", "4e", 0.3541, 0.7078, 0.6607]], "relaxed_in": "r²SCAN+U (U = 2.3 eV on Co)", "starting_structure": "a measured one from the Crystallography Open Database", "slab": {"atoms": 144, "thickness_A": 19.7, "surface_cell": {"a": 7.26, "b": 10.96, "gamma": 78.5}}}, "values": {"surface_energy_J_per_m2": 0.53, "ionisation_energy_eV": 9.76, "electron_affinity_eV": 6.98, "gap_at_face_eV": 1.59, "filled_surface_states_above_valence_top_eV": 0.86, "empty_surface_states_below_conduction_bottom_eV": 0.32, "tensile_surface_stress_averaged_over_directions_N_per_m": 0.1, "outer_atoms_move_out_from_slab_middle_A": {"F": -0.04}, "moment_within_spheres_of_topmost_atoms_μB": {"Co": 3.03}, "their_moment_within_spheres_in_the_crystal_μB": {"Co": 3.09}}, "ground_state": {"method": "r²SCAN+U", "program": "dft", "energy_above_hull_meV_per_atom": 0, "magnetic_order": "antiferromagnetic"}, "notes_on_the_results": {"notes": ["A calculation of the band edges in HSE06 failed."]}, "run_times": {"this_property": ["The learned potential PET-OMat, first guess at the structure, which DFT may not use (24 atoms): 13 s on 4 vCPUs (AMD EPYC).", "The learned potential PET-OMat, screening and relaxations of candidate slabs, 4 runs: from 1.7 min (at most 96 atoms, 1 face) to 7.5 min (at most 96 atoms, 10 faces) on 16 vCPUs (AMD EPYC), summing to 18 min.", "r²SCAN+U relaxation in a fixed cell, 9 runs (spin-polarised): from 34 s (24 atoms, 50 k-points, 5 steps) to 5.9 min (144 atoms, 6 k-points, cell with vacuum, 7 steps) on 16 vCPUs (AMD EPYC), summing to 20 min.", "r²SCAN+U single point, 12 runs (spin-polarised): from 7 s (24 atoms, 50 k-points) to 3.2 min (120 atoms, 12 k-points, cell with vacuum) on 16 vCPUs (AMD EPYC), summing to 13 min.", "r²SCAN+U single point with band energies, 3 runs (spin-polarised, cell with vacuum): from 3.6 min (96 atoms, 10 k-points, bands at 22 k-points) to 6.8 min (120 atoms, 12 k-points, bands at 22 k-points) on 16 vCPUs (AMD EPYC), summing to 17 min.", "r²SCAN+U single point with band energies (24 atoms, 32 k-points, bands at 1 k-point, spin-polarised): 20 s on 4 vCPUs (AMD EPYC).", "HSE06 single point with band energies (24 atoms, 32 k-points, bands at 3 k-points, spin-polarised): 58 s on 16 vCPUs (AMD EPYC).", "HSE06 single point, with its SCF unconverged, 2 runs (96 atoms, 4 k-points, spin-polarised, cell with vacuum): 18 to 26 min each on 32 vCPUs (AMD EPYC).", "HSE06 single point, with its SCF unconverged, 2 runs (72 atoms, 6 k-points, spin-polarised, cell with vacuum): 14 to 15 min each on 16 vCPUs (AMD EPYC).", "HSE06 single point, unfinished, 2 runs (72 atoms, 6 k-points, spin-polarised, cell with vacuum): 20 h each on 16 vCPUs (AMD EPYC).", "Together these used 690 vCPU-hours.", "These runs were for 3 cuts of its faces together."]}}